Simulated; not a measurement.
{"formula": "C18H12N6", "space_group": "P-1", "property": "Bader charges", "method": {"name": "r²SCAN+rVV10, with Bader's analysis of the density", "program": "our DFT code", "known_error": "In our tests on over 100 crystals, our DFT code's and VASP's mean charges of an element differed by 0.01 e in the median, and by about 0.3 e at most, in perchlorates, where our DFT code's match a calculation with all the electrons."}, "notes": ["Sites are numbered by element in the order of the structure's list, and are given only where an element's atoms differ by 0.05 e or more.", "A Bader charge is not an oxidation state: in a salt it's usually smaller, and in an alloy it also counts how the atoms share the space.", "Our own script averages the atoms' charges, and gives any maximum of the density on a bond between two like atoms of a non-metal or metalloid to those atoms.", "The remaining notes are on the crystal's structure and ground state.", "In a crystal of molecules, the gap in r²SCAN+rVV10 was typically 35 to 45% narrower than by G₀W₀ in our tests."], "values": {"mean_charges_e": {"C": 0.37, "H": 0.08, "N": -1.27}, "charges_of_unlike_sites_e": {"C1": -0.03, "C2": -0.04, "C3": 1.17, "C4": -0.04, "C5": 0.57, "C6": 1.16, "C7": 0.57, "C8": 1.18, "C9": 0.58, "C10": -0.02, "C11": 0.58, "C12": 0.56, "C13": -0.04, "C14": -0.02, "C15": -0.05, "C16": -0.05, "C17": -0.04, "C18": 0.57, "H1": 0.09, "H2": 0.08, "H3": 0.11, "H4": 0.05, "H5": 0.08, "H6": 0.1, "H7": 0.09, "H8": 0.09, "H9": 0.06, "H10": 0.06, "H11": 0.11, "H12": 0.06}, "mean_basin_volumes_Å3": {"C": 9.6, "H": 6.0, "N": 15.6}}, "structure": {"cell": {"a": 7.236, "b": 10.555, "c": 10.737, "alpha": 110.93, "beta": 102.09, "gamma": 108.44}, "sites": [["C", "2i", 0.0195, 0.3086, 0.2749], ["C", "2i", 0.0164, 0.3148, 0.4056], ["C", "2i", 0.0496, 0.3094, 0.7935], ["C", "2i", 0.0615, 0.8311, 0.8428], ["C", "2i", 0.0723, 0.8188, 0.5864], ["C", "2i", 0.0766, 0.8151, 0.4476], ["C", "2i", 0.1439, 0.958, 0.8233], ["C", "2i", 0.1871, 0.932, 0.3204], ["C", "2i", 0.188, 0.447, 0.9298], ["C", "2i", 0.2758, 0.4343, 0.0509], ["C", "2i", 0.3239, 0.0683, 0.3174], ["C", "2i", 0.3472, 0.7028, 0.0513], ["C", "2i", 0.413, 0.5646, 0.175], ["C", "2i", 0.4163, 0.206, 0.4401], ["C", "2i", 0.4499, 0.7023, 0.1761], ["C", "2i", 0.4304, 0.6823, 0.693], ["C", "2i", 0.46, 0.6673, 0.5658], ["C", "2i", 0.4734, 0.1748, 0.1913], ["H", "2i", 0.0778, 0.4101, 0.2632], ["H", "2i", 0.0775, 0.4203, 0.5011], ["H", "2i", 0.0662, 0.8436, 0.9484], ["H", "2i", 0.2039, 0.0692, 0.9121], ["H", "2i", 0.2402, 0.3245, 0.0456], ["H", "2i", 0.3324, 0.5886, 0.7046], ["H", "2i", 0.3641, 0.8092, 0.0522], ["H", "2i", 0.3876, 0.2106, 0.536], ["H", "2i", 0.3874, 0.5587, 0.4722], ["H", "2i", 0.4917, 0.5579, 0.2686], ["H", "2i", 0.4432, 0.1914, 0.731], ["H", "2i", 0.4984, 0.1586, 0.0918], ["N", "2i", 0.0462, 0.3148, 0.6706], ["N", "2i", 0.0602, 0.8117, 0.1957], ["N", "2i", 0.1528, 0.9539, 0.6995], ["N", "2i", 0.2001, 0.9403, 0.4491], ["N", "2i", 0.2233, 0.5791, 0.9291], ["N", "2i", 0.3516, 0.0524, 0.1942]], "relaxed_in": "r²SCAN+rVV10", "starting_structure": "a measured one from the Crystallography Open Database"}, "ground_state": {"method": "r²SCAN+rVV10", "program": "our DFT code", "energy_above_hull_meV_per_atom": 233, "magnetic_order": "none"}, "notes_on_the_results": {"notes": ["The remaining notes are on the crystal's structure and ground state.", "Its volume ends 8% smaller than in the measured structure from which it began. The calculation leaves out thermal and zero-point expansion."]}, "run_times": {"this_property": ["Our DFT code, r²SCAN+rVV10 single point with Bader charges (72 atoms, 72 k-points): 42 s on 16 vCPUs (AMD EPYC)."]}}